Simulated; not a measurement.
{"formula": "Ca3WO6", "space_group": "P2_1/c", "property": "barrier to an ion's migration", "of": {"ion": "Ca", "charge": 2, "mechanism": "vacancy", "path": "the easiest"}, "method": {"name": "HSE06 in a supercell, on paths from nudged elastic bands in the learned potential PET-MAD", "program": "The DFT code, with UPET 0.3.1 and ASE 3.30 for the paths", "known_error": "In our tests on 21 barriers of charged defects in insulators, nearly all of them vacancies, HSE06 missed the measured one by 0.16 eV on average and was too low in 17, where r²SCAN missed by 0.13 eV."}, "notes": ["The barrier is the least energy, above the lowest form of one isolated vacancy, at which the hops that were found join into an endless path. The energy to make the vacancy, its binding to other defects, and zero-point motion are left out.", "The supercell has 80 atoms and repeats every 11.1 Å, with the crystal's lattice held. The vacancy is made by removing Ca²⁺, against a uniform background charge, so no polaron goes with it. The lattice is r²SCAN's, and HSE06's own could give another barrier. The potential has no notion of charge, so its own energies may be those of another charge.", "The potential's own figures and the size corrections come from structures that the learned potential PET-MAD relaxed and DFT didn't. The potential was trained on r²SCAN, and has no notion of charge.", "Each energy has its own size correction, for the strain between the defect and its periodic copies, which the potential finds in a cell of 320 atoms. By a sum over point charges, the charge's interaction with its copies makes the barrier too high by about 0.7 eV divided by the static permittivity, which wasn't calculated.", "HSE06 samples the supercell's whole zone with one special k-point.", "An element's sites are numbered in the order in which the structure lists them.", "The search follows a limited number of forms and hops, and can miss a lower path.", "Fixed settings of the search for hops, unless a run says otherwise: BFGS relaxes the defect's forms to 0.015 eV/Å or for 150 steps, whichever comes first. Each hop is first relaxed halfway along, in up to 5 of the roomiest ways past the atoms in between. Only hops that may bear on a barrier, and a few more, get a band, by one of those ways. Another way gets one only if its middle lies below that band's top, so a lower way can be missed. A band starts with 5 to 9 images between its ends, and has springs of 1 eV/Å² and the improved tangent. FIRE moves it to 0.3 eV/Å or for 25 steps, and then, with its top image climbing and looser limits for the others, to 0.04 eV/Å or for 80 steps. A band that passes a resting place is split there. A top image that hasn't settled is then moved on its own, by BFGS. A hop is given up if its ends relax to other places, if over 0.12 eV/Å is left on its top image, or if an atom jumps over 2.2 Å between images. In a larger cell BFGS relaxes each form and saddle to 0.01 eV/Å or for 110 steps, with a saddle kept from moving along its band. Any band still running 120 minutes into the search is stopped, and so is any relaxation at 180 minutes.", "Fixed settings of DFT's correction of a hop: it takes up to 10 quasi-Newton steps, which start from the potential's force constants and move no atom over 0.2 Å. They end once the next is predicted to change the energy by under 0.02 eV, or 0.06 after the last that is allowed, and that change is added. A saddle whose first forces reach 0.15 eV/Å (rms) is also tested by a step off it, if any step is left. HSE06 takes its own such steps after the semilocal functional's, from that one's geometry and force constants wherever it has settled the cell.", "The values leave out spin–orbit coupling.", "The remaining notes are on the crystal's structure and ground state.", "A real form can lie above another if it is made at high pressure or temperature. DFT can also misrank two forms, as r²SCAN puts rutile above anatase, and hcp Co above bcc.", "In a wide-gap oxide of Ti, V, Nb, Ta, Mo or W, the gap in r²SCAN is typically 0 to 15% below the measured edge of absorption, by our tests."], "caution": "The crystal's structure or ground state is in some doubt; see the notes after the results.", "values": {"barrier_eV": 0.91, "path_crosses_the_crystal": "in the (1 0 −2) plane", "hops_calculated_in_DFT": [{"between": "Ca1 and Ca2", "length_Å": 3.54, "saddle_above_the_lowest_form_eV": 0.87}, {"between": "Ca1 and Ca2", "length_Å": 3.79, "saddle_above_the_lowest_form_eV": 0.91}], "energy_above_the_lowest_form_eV": {"Ca1": 0.0, "Ca2": 0.25}, "neighbours_of_the_moving_ion": {"at_the_limiting_saddle": "5 O at 2.11 to 2.42 Å and 3 Ca at 3.09 to 3.40 Å", "nearest_other_atom_there": "W at 3.23 Å", "nearest_O_there_had_they_not_moved": "1.82 to 2.79 Å", "nearest_O_when_it_is_on_its_lattice_site": "6 at 2.31 to 2.70 Å"}, "size_correction_in_the_barrier_eV": 0.09, "by_the_learned_potential_alone": {"barrier_eV": 0.8, "energies_along_the_limiting_hop_without_size_correction_eV": [0.02, 0.24, 0.5, 0.58, 0.7, 0.73, 0.57, 0.15, 0.0], "limiting_hop_bows_by_Å": 0.5}}, "structure": {"cell": {"a": 5.527, "b": 5.814, "c": 9.693, "beta": 124.47}, "sites": [["Ca", "2a", 0, 0, 0], ["Ca", "4e", 0.2265, 0.0586, 0.7431], ["W", "2d", 0.5, 0, 0.5], ["O", "4e", 0.1658, 0.1755, 0.4496], ["O", "4e", 0.2609, 0.7251, 0.4279], ["O", "4e", 0.3912, 0.0545, 0.2753]], "relaxed_in": "r²SCAN", "starting_structure": "a measured one from the Crystallography Open Database"}, "ground_state": {"method": "r²SCAN", "program": "dft", "energy_above_hull_meV_per_atom": 8, "magnetic_order": "none"}, "notes_on_the_results": {"notes": ["As the potential relaxes it, without DFT, the vacancy is lowest at Ca1. It is 0.09 eV higher at Ca2.", "For comparison, r²SCAN by the DFT code puts the limiting saddle 0.93 eV above the same form of the vacancy, with the same correction for the cell's size, where HSE06 has 0.91.", "On the vacancy as r²SCAN had relaxed it, HSE06 found forces of 0.27 eV/Å (rms), and took 1 step, which moved atoms by up to 0.04 Å. On the saddle as r²SCAN had relaxed it, HSE06 found forces of 0.27 eV/Å (rms), and took 1 step, which moved atoms by up to 0.09 Å.", "Of 8 candidate hops, the potential has a finished band for 4. With no correction for the cell's size, it has the limiting hop's top at 0.73 eV. The lowest hops that this calculation left to the potential are one from Ca1 to Ca2, of 3.22 Å, with its top at 0.91 eV; one from Ca1 to Ca2, of 3.38 Å, at 1.05 eV. Those with no finished band include one from Ca2 to Ca2, of 4.14 Å along ⟨110⟩, whose roughly relaxed middle lies at 1.81 eV.", "HSE06's barrier was sought only for the easiest path. In the semilocal functional, the easiest path takes 0.93 eV, and joining hops into one network in all three directions takes 1.16 eV, by a calculation that rests partly on structures which only the potential relaxed.", "In the supercell the potential has 0.73 eV for the saddle that limits its own easiest path, and on the same structures, with no atom moved, a second potential, PET-OMat, has 0.71 eV.", "The remaining notes are on the crystal's structure and ground state.", "The crystal lies 8 meV per atom above another structure of this formula, one from the Materials Project in space group R-3."]}, "run_times": {"this_property": ["HSE06 single point, 11 runs: from 14 s (20 atoms, 12 k-points) to 58 s (79 atoms, 1 k-point, charged cell) on 16 vCPUs (AMD EPYC), summing to 8.8 min.", "r²SCAN single point, 11 runs: from 8 s (20 atoms, 12 k-points) to 34 s (79 atoms, 1 k-point, charged cell) on 4 vCPUs (AMD EPYC), summing to 5.2 min.", "The learned potential PET-MAD, relaxations and nudged elastic bands for a vacancy's hops, then single points of the smaller cell in PET-OMat (79 atoms, at least 4 paths, minima and saddles relaxed again with 319 atoms): 6.7 min on 16 vCPUs (AMD EPYC).", "The learned potential PET-MAD, finite-difference Hessian to precondition DFT's steps, 4 runs (79 atoms): 50 to 65 s each on 4 vCPUs (AMD EPYC), summing to 3.8 min.", "Together these used 4.7 vCPU-hours."]}}